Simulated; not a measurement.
{"film": "amorphous In–Ti oxide (In:Ti = 5:1)", "defect": "one added H", "series": "Added H atoms in amorphous In–Ti oxide (In:Ti = 5:1), from site to site", "method": "Plane-wave PAW DFT in our DFT code, at the one k-point (¼, ¼, ¼) and at the film's own fixed lattice. r²SCAN found the structures, with the middle of a smooth cutoff at 330 eV in the searches and then at 540 eV. HSE06, DD-PBE0 and HISS are single points at those structures, at 510 eV. DD-PBE0 has 1/ε∞ = 0.24 of exact exchange, by the film's calculated ε∞, and HISS is a double range-separated hybrid. An even number of electrons was relaxed without spin, and then tested for a lower magnetic state in r²SCAN, but in the hybrids' single points only at saddles with a narrow gap, and where Ti has about a fifth or more of r²SCAN's highest filled level. \"HSE06, relaxed\" is no single point, but has each structure converged again in HSE06. At each charge DFT relaxed starting structures about the site, and for a full shell that stayed there a learned potential proposed more. The lowest form at the site was taken, which needn't be the lowest in the cell. Where hops were searched, it then settled, step by step, into any lower minimum that it reaches with its electrons kept, either over less than 0.2 eV or, if that minimum is no hop away, by a way no higher than its lowest hop. Values are for the settled form unless they say otherwise. No search was made for single electrons on one or two Ti ions, which r²SCAN may not hold. H was searched throughout one sphere, of radius 3.5 Å about an O, so its forms lie at different places. At +1 it's a hydroxyl. At −1 it was searched as H⁻ on metal, and separately as a hydroxyl beside two electrons that metals trap within 4.2 Å of the H, and a level takes the lower of those in each method unless it says otherwise. That second search mostly began by drawing two metals together as the O between them made way, or by making room for a lone pair on any Sn, Sb or Ge. It had no learned potential, hops or settling, so how fast its form arises is unknown, and charge 0 wasn't started from it. A formation energy has the Fermi level at the conduction edge, counts O from ½O₂ and H from ½H₂ at rest, and has Kumagai and Oba's correction for a charge's images. A level (q/q′) is the Fermi level at which those charges tie. Levels are counted from the same method's conduction edge in the perfect cell, with its atoms at rest, so a negative one is in the gap and a positive one in the band. That edge is at Γ, from a 2×2×2 mesh. Electrons that spread over more than a quarter of the atoms are the band's, and give no value. Atoms' shares and charges, lengths and harmonic wavenumbers are r²SCAN's. A free energy adds the ideal gas and three modes for each atom that comes or goes, and no other change in the film's vibrations or edges. To see whether the glass itself had relaxed, each full shell's form was undone, with any missing O put back in the best of up to 25 holes. A form one hop away wasn't, and may include such a gain. It's the end of one of the lowest few hops, and others may end lower. A metal counts as bonded to O and to H within 2.65 and 2.45 Å for In and 2.55 and 2.3 Å for Ti. A bond to O is broken or made if it passes that by 0.15 Å on both sides. Coordinates are in Å from the O, the vacant site, the H or the middle of two H.", "film's_making": "The film is modelled by 6 cubic and periodic cells of 155 atoms, with no surface and no hydrogen of their own. They're fully oxidised (In at +3, Ti at +4), so no cation dopes them, and they have no carriers. A learned potential cooled each from a melt, at 30 K/ps from 1,900 to 700 K, at no pressure. Its cations began mixed at random, and cells so small can't show whether they would separate. 1 more of this film's cells was dropped for beginning to crystallise. r²SCAN relaxed the cells to zero pressure, though a cube keeps a shear stress, mostly of 1 to 2 GPa, and aged them: it put a vacancy (neutral, and +2) or a proton at each O, or a hydride beside each metal atom, relaxed, undid that and relaxed again, and kept forms that were over 0.04 eV lower with no O–O or metal–metal bond. A wider search can still find lower ones. A sputtered or ALD film isn't made so, and its structure may differ.", "known_errors": "A random sample of defects was repeated, across some tens of amorphous oxides of In or Sn with various other cations. At the same structures, 34 r²SCAN levels differed in VASP by 0.03 eV, and 70 formation energies by 0.05 (root mean squares; 2 and 4% of the gap). From each method's conduction edge, 136 levels lay on average 0.53 eV higher in r²SCAN than in the RPA with G₀W₀'s edge, and 0.38 higher in HSE06 (20 and 14% of G₀W₀'s gap). DD-PBE0's and HISS's differed from the RPA's by 2 and 4% of it (root mean squares), though their gaps are 19 and 23% wider. None of those was a one-electron level, or that of a hydroxyl's own search. At 16 sites in ten oxides with other cations than In, Ga and Zn, about 50% more starts were added to r²SCAN's search for a hydroxyl at −1. Fourteen kept their energy within 0.05 eV. One came out 0.09 eV higher, and one 0.74 lower, which lowers its level by about a third of r²SCAN's gap. The following tests are of the same methods in amorphous In–Ga–Zn oxides. At 34 sites r²SCAN's search was repeated with twice the effort and another seed. Of their 60 forms, 49 kept their energy within 0.05 eV. Seven came out lower, by up to 0.4 eV (about 30% of r²SCAN's gap), and four higher, by up to 0.75. Forms in five compositions were relaxed again in cells eight times as large, in r²SCAN at the lower cutoff and with no new search. Some bare vacancies then gave their electrons to the band, and fell by 0.4 to 1.5 eV (30% of r²SCAN's gap or more), so the small cell can hold forms that a film wouldn't. They were all three neutral ones whose filled level lay within 0.3 eV of the conduction edge, three of 13 from there to 0.7, and seven of nine at +1 within 0.6, but none of 13 deeper forms. With electrons kept at the defect, 39 levels moved by 0.05 eV (root mean square; 4% of that gap), and 81 formation energies by 0.06, but 20 others, in which more than five atoms move over 0.5 Å, by 0.18 (15%). Those tests were made before the hydroxyl was searched at −1. With about twice the starts its energy stayed within 0.05 eV at 17 of 24 sites, fell at six, by up to 0.3 eV (about 25% of r²SCAN's gap), and rose at one, by 0.4. A site then also starts from the whole cell's other minima, which lowered about one in eight, by a median of 0.3 eV and up to 1.2. Others may be missed by as much. In cells eight times as large, 20 forms with two electrons trapped beside one H were relaxed again too. Five of the nine whose filled level lay over r²SCAN's conduction edge or within 0.3 eV of it gave them to the band, but none of 11 deeper ones. With their electrons kept, their levels moved by 0.05 eV (root mean square; 3% of r²SCAN's gap). With the hydroxyl, 13 r²SCAN levels differed in VASP by 0.02 eV (2% of the gap), and 11 lay on average 0.57 eV over the RPA's, HSE06's 0.36 over, DD-PBE0's 0.04 under and HISS's 0.06 over (19, 12, 1 and 2% of G₀W₀'s gap). The correction for images puts its whole charge at the H, which by a model of two point charges lowers its level by about 0.02 eV.", "lab_check": "Nothing that this method gives for defects in this film has been checked against measurements. Against six measured amorphous oxides with Sn or Mg, HSE06's gaps were on average 31% too narrow, and HISS's and DD-PBE0's 12 and 15% off (root mean squares). What follows is of the same method in oxides of In, Ga and Zn alone. We found no measured thermodynamic level or formation energy of this defect in an amorphous film, so those and their trends with composition are unchecked. r²SCAN and HSE06 make H a shallow donor in crystalline ZnO, In₂O₃ and β-Ga₂O₃, as H or muonium is observed to be, while DD-PBE0 and HISS put its (+1/−1) level 0.3 eV under β-Ga₂O₃'s conduction edge. In dense amorphous InGaZnO₄ each method makes the lowest H⁺ stabler than the lowest H⁻ up to the conduction edge, in all eight cells, and in HSE06 no neutral atom was stable at any of 58 sites, as measured carriers and muons imply. A hydroxyl beside two trapped electrons, which was searched after that check, is stabler than the cell's lowest H⁺ at the edge in one of them in DD-PBE0 and HISS, and in none in r²SCAN or HSE06. With no bar set, H⁻'s filled level there (at the 50 or so sites where it stood out from the valence band) was on average 27% shallower in HSE06 than a measured state that grows with H but may be OH's, and 3 to 6% deeper in HISS and DD-PBE0. Five of hydrogen's harmonic wavenumbers in crystalline ZnO and In₂O₃ were 5.3% from measured ones in r²SCAN (root mean square, with the stretches' anharmonicity taken out), which just misses our bar of 5%. HSE06's gap of amorphous InGaZnO₄ is 21% under measured ones, and DD-PBE0's and HISS's are 8 to 9% over.", "cell": {"atoms": "In50 Ti10 O95", "side_Å": 12.55, "film's_density_g/cm³": 6.37}, "site": "cell 3, site 111, an O that was chosen at random, apart from its cell's others", "cell's_gap_eV": {"r²SCAN": 1.79, "HSE06": 2.72, "DD-PBE0": 3.33, "HISS": 3.63, "HSE06, relaxed": 2.74}, "calculated_static_permittivity_in_the_correction": 18.1, "charges": [{"charge": "+1", "starting_structures": "63, of which 12 went to another place or bonding", "hydrogen_is": "a hydroxyl", "hydrogen": [{"nearest_O_Å": 1.002, "next_O_Å": 1.62, "between_those_O_Å": 2.62, "nearest_O's_metals": "In at 2.22 Å (5 O), In at 2.22 Å (7 O), In at 2.24 Å (5 O)", "Bader_charge_e": 0.61}], "from_the_chosen_site_Å": 3.47, "film's_change": {"furthest_move": "In by 0.33 Å"}, "atoms_within_3.5_Å_xyz": "H 0.00 0.00 0.00; O -0.28 -0.49 0.83; O 0.36 0.92 -1.29; O -0.05 -1.71 -1.62; Ti 1.36 -0.43 -1.98; In -2.13 0.75 0.94; In 0.99 0.70 2.24; In -0.09 -2.63 0.28; O -0.53 2.11 1.65; O 2.66 0.16 1.27; O -2.96 -0.84 -0.30; In -2.11 -1.27 -2.21; O 2.54 -1.82 -1.11; O -2.41 2.32 -0.37; In -1.31 2.24 -2.24", "H's_wavenumbers_cm⁻¹": [2965, 1211, 1062], "formation_energy_eV": {"r²SCAN": -0.72, "HSE06": -0.63, "DD-PBE0": -0.34, "HISS": -0.32, "HSE06, relaxed": -0.6}, "of_which_the_images'_correction_in_r²SCAN_eV": 0.08, "to_add_for_a_free_energy_eV": {"for its H, against 0.05 bar of H₂": {"100 °C": 0.44, "250 °C": 0.57}}}, {"charge": "0", "searched_without": "any start from the hydroxyl beside trapped electrons, which with one electron may be a form too, and the lowest", "starting_structures": "2, of which 2 gave electrons to the conduction band", "no_form": "r²SCAN found none here, and the hybrids weren't tried."}, {"charge": "−1", "searched_as": "H⁻ on metal", "starting_structures": "45, of which 6 went to another place or bonding and 12 gave electrons to the conduction band", "hydrogen_is": "H on metal", "hydrogen": [{"nearest_O_Å": 2.202, "its_metals": "In at 1.75 Å (4 O), In at 2.14 Å (5 O)", "Bader_charge_e": -0.42}], "from_the_chosen_site_Å": 3.0, "film's_change": {"furthest_move": "O by 1.05 Å", "move_over_0.5_Å": "1 O", "bonds_broken": "1 In–O and 1 Ti–O"}, "atoms_within_3.5_Å_xyz": "H 0.00 0.00 0.00; In 1.12 -0.31 1.31; In -1.89 -0.93 0.41; O 0.55 -0.43 -2.09; Ti -0.66 1.08 -2.08; O -2.06 -0.11 -1.59; O -0.68 -1.32 2.15; O -2.19 0.97 1.15; O 1.02 1.78 1.77; O -0.92 -2.50 -0.86; O 1.00 2.18 -1.59; O 2.28 -1.92 0.46; In 1.21 -2.39 -1.40; In 2.39 0.61 -2.19; In -0.91 2.22 2.26; O -1.58 2.56 -1.42", "H's_wavenumbers_cm⁻¹": [1702, 866, 630], "highest_filled_Kohn–Sham_level_with_over_8%_on_H,_where_near_or_over_the_valence_edge_eV": {"r²SCAN": -1.19, "HSE06": -2.0, "DD-PBE0": -2.61, "HISS": -2.79, "HSE06, relaxed": -2.01}, "formation_energy_eV": {"r²SCAN": 1.65, "HSE06": 1.5, "DD-PBE0": 1.21, "HISS": 1.14, "HSE06, relaxed": 1.47}, "of_which_the_images'_correction_in_r²SCAN_eV": 0.08, "a_lower_form_one_hop_away": {"hop": "H moves among the metals, but ends on the same ones", "barrier_in_r²SCAN_eV": 0.29, "formation_energy_eV": {"r²SCAN": 1.2, "HSE06": 1.06, "DD-PBE0": 0.77, "HISS": 0.67, "HSE06, relaxed": 1.02}}, "to_add_for_a_free_energy_eV": {"for its H, against 0.05 bar of H₂": {"100 °C": 0.31, "250 °C": 0.43}}}, {"charge": "−1", "searched_as": "a hydroxyl beside two trapped electrons", "starting_structures": "92, of which 31 gave electrons to the conduction band, 12 went to another place or bonding and 8 trapped their charge elsewhere in the film", "hydrogen_is": "a hydroxyl", "hydrogen": [{"nearest_O_Å": 1.027, "next_O_Å": 1.56, "between_those_O_Å": 2.55, "nearest_O's_metals": "In at 2.21 Å (6 O), In at 2.21 Å (6 O), In at 2.25 Å (6 O)", "Bader_charge_e": 0.62}], "trapped_electrons": {"of_the_highest_filled_level": "In with 4 O has 21% (and gains 0.59 e), In with 4 O has 17% (and gains 0.52 e)", "closest_of_those_metals": "In–In at 2.80 Å, against 3.62 in the perfect film"}, "from_the_chosen_site_Å": 3.45, "film's_change": {"furthest_move": "O by 1.71 Å", "move_over_0.5_Å": "1 O and 1 In", "bonds_broken": "2 In–O and 1 Ti–O", "bonds_made": "1 In–O"}, "atoms_within_3.5_Å_xyz": "H 0.00 0.00 0.00; O 0.10 0.38 -0.95; O -0.28 -0.09 1.53; In -1.27 2.00 -0.34; O 1.99 -1.48 0.24; In 2.28 0.12 -1.19; In -2.13 -1.21 1.40; O -2.70 0.69 0.59; In 1.11 -1.46 2.22; O -1.14 -2.69 0.16; In -0.99 -0.32 -2.78; O 2.57 1.70 0.50; In 1.07 -2.91 -1.00; O -0.23 -2.32 -2.48; O -0.80 2.91 1.61; In -0.17 1.47 3.12; O -2.25 1.38 -2.25", "H's_wavenumbers_cm⁻¹": [2570, 1266, 993], "trapped_electrons'_Kohn–Sham_level_eV": {"r²SCAN": -0.35, "HSE06": -0.85, "DD-PBE0": -1.45, "HISS": -1.31, "HSE06, relaxed": -0.91}, "formation_energy_eV": {"r²SCAN": 0.39, "HSE06": 0.21, "DD-PBE0": -0.08, "HISS": 0.01, "HSE06, relaxed": 0.17}, "of_which_the_images'_correction_in_r²SCAN_eV": 0.06, "to_add_for_a_free_energy_eV": {"for its H, against 0.05 bar of H₂": {"100 °C": 0.42}}, "relaxed_at_+1,_in_r²SCAN_at_the_lower_cutoff": {"over_the_form_given_at_+1_eV": 0.65, "film's_furthest_atom_from_its_first_place_Å": 1.36}}], "level_(+1/−1)_from_the_conduction_edge_eV": {"r²SCAN": 0.55, "HSE06": 0.42, "DD-PBE0": 0.13, "HISS": 0.16, "HSE06, relaxed": 0.39}, "that_level_with_each_form_at_−1_eV": {"searched as H⁻ on metal": {"r²SCAN": 1.18, "HSE06": 1.06, "DD-PBE0": 0.78, "HISS": 0.73, "HSE06, relaxed": 1.03}, "searched as a hydroxyl beside two trapped electrons": {"r²SCAN": 0.55, "HSE06": 0.42, "DD-PBE0": 0.13, "HISS": 0.16, "HSE06, relaxed": 0.39}}, "that_level_with_the_lower_forms_one_hop_away_eV": {"r²SCAN": 0.55, "HSE06": 0.42, "DD-PBE0": 0.13, "HISS": 0.16, "HSE06, relaxed": 0.39}, "stable_charge_at_the_conduction_edge,_before_any_hop": {"r²SCAN": "+1", "HSE06": "+1", "DD-PBE0": "+1", "HISS": "+1", "HSE06, relaxed": "+1"}, "those_methods_agree_on_it": true, "note_on_the_runs": "A run of rough relaxations has up to four, with the time of all and the steps of the longest.", "run_times": ["rough r²SCAN relaxations of a search, in our DFT code, 59 runs (155 to 156 atoms): 93 to 1,690 s each on 4 vCPUs (AMD EPYC, Intel Xeon).", "relaxations with a learned potential, and not DFT, 2 runs (156 atoms): 7 s each on one shared H100.", "r²SCAN relaxation and single point, in our DFT code, 6 runs (155 to 156 atoms): 175 to 721 s each on 8 vCPUs (AMD EPYC, Intel Xeon).", "single points in HSE06, DD-PBE0, HISS, with the search for lower states, in our DFT code, 4 runs (155 to 156 atoms): 44 to 100 s each on one H100.", "HSE06 relaxation and single point, in our DFT code, 4 runs (155 to 156 atoms): 21 to 31 s each on one H100.", "r²SCAN force constants by finite differences, in our DFT code, 3 runs (156 atoms): 545 to 817 s each on 8 vCPUs (Intel Xeon).", "the molecule H₂ in each method, in our DFT code (2 atoms): 312 s on 8 vCPUs (Intel Xeon).", "single points in r²SCAN, HSE06, DD-PBE0, HISS, with the search for lower states, in our DFT code (155 atoms): 117 s on one H100.", "single points in HSE06, with the search for lower states, in our DFT code (155 atoms): 35 s on one H100."]}